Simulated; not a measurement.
{"formula": "Al4Sb3As", "space_group": "P-43m", "property": "a dopant's or impurity's charge states, levels and formation energy", "of": {"defect": "In on Al's site"}, "series": ["Guests on Al's site in Al4Sb3As (P-43m)", "In on Al's site in different crystals"], "results": {"r²SCAN+rVV10": {"method": {"name": "r²SCAN+rVV10 supercell at one k-point, searched from several starting structures in PBEsol, corrected for its size, and set against HSE06's band edges, with the energies of the states that are stable or nearly so from a larger supercell of 96 atoms at four k-points", "program": "VASP 6.6.1 for the supercells and the alignment of the band edges, and our DFT code for the host's permittivities, gap in HSE06 and competing phases, with our own scripts for the search, the relaxations and the size correction", "known_error": "As it's run here, against 16 measured levels of s and p elements on a site (12 in Si or Ge), this method was 0.09 eV off on average, or 7% of the gap (34% at worst), where guessing mid-gap is 31% off. That passed our mark. It gave no value for 2 more. The tests of the method as it's run here weren't blind: the calculation, and our rules for which values count, were refined after results on those cases had been seen, though nothing was fitted to them. Formation energies were checked only for 8 interstitial 3d metals in Si, and were 0.43 eV (16%) from measured ones on average, and mostly too low.", "formation_energies": "They are VASP's, all raised by 0.02 eV, which is our DFT code's difference from it on single points at a charge of 0, each with its own elements. That is because VASP's PAW files here are lighter."}, "values": {"host_band_gap_in_HSE06_eV": 1.42, "stable_charges": [0], "transition_levels": [], "formation_energy_with_fermi_level_at_valence_band_top_eV": {"0": 0.15}, "formation_energy_with_fermi_level_in_mid_gap_eV": 0.15, "growth_for_these_energies": {"favours_the_defect": "most", "chemical_potentials_from_elements_at_0_K_eV": {"In": 0.0, "Al": -0.07}, "in_equilibrium_with": ["the phases into which the crystal would decompose, in its place", "solid InSb from the Materials Project", "solid AlSb from the Materials Project"]}}, "bader_charges": {"method": "Bader's partition of r²SCAN+rVV10's density in our DFT code, on VASP's structures and spins, in units of e. They are usually much smaller than formal charges.", "by_the_cell's_charge": {"0": {"guest": 0.59, "atom_that_it_replaces": 1.91, "nearest_neighbours": [{"element": "Sb", "count": 3, "mean_charge": -1.54, "in_the_perfect_crystal": -1.87}, {"element": "As", "count": 1, "mean_charge": -1.75, "in_the_perfect_crystal": -2.03}]}}}, "second_code": {"method": "Our DFT code repeated the stable states in r²SCAN+rVV10 as single points on VASP's structures and spins, with its own PAW files and its own energies of the elements. It then searched each for a lower electronic state, with the spin free and the atoms held. The structures, the band edges, any change in a larger supercell and any hydrogen-like estimate are taken from the first calculation, so those aren't checked.", "formation_energy_from_the_elements_in_mid_gap": {"VASP_eV": 0.21, "dft_eV": 0.23, "difference_as_percent": 8.1}, "search_by_charge": {"0": "It found no state more than 0.05 eV lower."}}}, "HSE06": {"method": {"name": "HSE06 supercell at one k-point, with the atoms relaxed from where r²SCAN+rVV10 left them after a search in PBEsol, and corrected for its size, with r²SCAN+rVV10's changes of energy in a larger supercell of 96 atoms at four k-points", "program": "Our DFT code, after the semilocal runs in VASP 6.6.1, with our own scripts for the search, the relaxations and the size correction", "known_error": "As it's run here, against 18 measured levels of s and p elements on a site (13 in Si or Ge), this method was 0.08 eV off on average, or 9% of the gap (36% at worst), and mostly too high, where guessing mid-gap is 32% off. That passed our mark. The tests of the method as it's run here weren't blind: the calculation, and our rules for which values count, were refined after results on those cases had been seen, though nothing was fitted to them."}, "values": {"host_band_gap_eV": 1.42, "stable_charges": [0], "transition_levels": []}}, "DD-RSH-CAM": {"method": {"name": "DD-RSH-CAM supercell at one k-point, with the atoms relaxed from where r²SCAN+rVV10 left them after a search in PBEsol, and corrected for its size, with r²SCAN+rVV10's changes of energy in a larger supercell of 96 atoms at four k-points", "program": "Our DFT code, after the semilocal runs in VASP 6.6.1, with our own scripts for the search, the relaxations and the size correction", "known_error": "As it's run here, against 16 measured levels of s and p elements on a site (13 in Si or Ge), this method was 0.10 eV off on average, or 10% of the gap (42% at worst), and mostly too high, where guessing mid-gap is 31% off. That passed our mark. It gave no value for 2 more. The tests of the method as it's run here weren't blind: the calculation, and our rules for which values count, were refined after results on those cases had been seen, though nothing was fitted to them."}, "values": {"host_band_gap_eV": 1.47, "stable_charges": [0], "transition_levels": []}}}, "agreement": "The functionals r²SCAN+rVV10, HSE06 and DD-RSH-CAM agree that this defect stays neutral, with no donor or acceptor level. These results aren't independent: the hybrids start from r²SCAN+rVV10's structures and spins, or from each other's, and try no other charge, and r²SCAN+rVV10 takes HSE06's band edges.", "formation_energy_from_the_elements_in_mid_gap": {"about": "The guest comes from its element at 0 K, and any atom that it replaces returns to its own, so no compound limits their chemical potentials. The Fermi level is in the middle of HSE06's gap, and each method has its own lowest charge there. The elements have r²SCAN's structures and magnetic orders in each method, but for weak moments and moves worth under 0.05 eV, and any change that r²SCAN found in a larger supercell is added in each. Unless it's noted otherwise, the r²SCAN and rev-vdW-DF2 values are VASP's, shifted by our DFT code's difference from it on single points in r²SCAN. The HSE06 value comes from the same code and supercells as its levels, with no dispersion forces. The rev-vdW-DF2 value comes from single points in VASP on r²SCAN's structures and spins, at each charge within 0.5 eV of the lowest in r²SCAN. HSE06's and rev-vdW-DF2's formation energies haven't been checked against measurements.", "r²SCAN+rVV10": {"program": "VASP, shifted towards our DFT code", "charge": 0, "energy_eV": 0.23}, "HSE06": {"program": "our DFT code", "charge": 0, "energy_eV": 0.31, "by_charge_with_fermi_level_at_valence_band_top_eV": {"0": 0.31}}, "rev-vdW-DF2": {"program": "VASP, shifted towards our DFT code", "charge": 0, "energy_eV": 0.46}, "agreement": {"on_the_sign": "they agree", "spread_eV": 0.23, "spread_as_percent_of_the_mean_size": 69}}, "explaining_quantities": {"about": "These are for the first supercell, and the charges that came out stable, except those whose energy is only an estimate. Each functional relaxes from the last one's structure, and stops once it's predicted to gain under 8 meV more (16 in r²SCAN, after its first step), so distances may be a few hundredths of an Å off its own minimum, or still the last one's. One k-point can split bonds that should be equal, by as much as 6% for a soft centre in a narrow gap, and so a splitting of that size doesn't show a real distortion. A guest's move off its site may be false too. Orbitals are Kohn–Sham ones at the supercell's one k-point, which misses the band edges, and count from that functional's own valence-band top with no correction for the cell's charge, so they aren't transition levels. The nearest atoms needn't all be bonded.", "host_band_edges_on_r²SCAN+rVV10's_structure_with_the_mean_potentials_aligned": {"r²SCAN+rVV10": {"valence_band_top_eV": 0.0, "conduction_band_bottom_eV": 1.13}, "HSE06": {"valence_band_top_eV": -0.26, "conduction_band_bottom_eV": 1.17}}, "host_static_permittivity_in_r²SCAN_principal_values": [11.3, 11.3, 11.3], "r²SCAN+rVV10": {"moments_and_shares": "within VASP's atomic spheres", "nearest_atoms_of_the_replaced_atom_Å": {"As": [2.51], "Sb": [2.65, 2.65, 2.65]}, "by_charge": {"0": {"no_atom_moved_in_this_functional": true, "nearest_atoms_Å": {"As": [2.66], "Sb": [2.77, 2.77, 2.78]}, "guest_off_its_site_Å": 0.03, "largest_move_of_a_host_atom_Å": 0.14, "the_cell's_moment_μB": 0, "highest_filled_orbital": {"eV": -0.49, "percent_on_the_guest": 3}, "lowest_empty_orbital": {"eV": 1.63, "percent_on_the_guest": 7}}}}, "HSE06": {"moments_and_shares": "Hirshfeld's and Voronoi's, in our DFT code", "nearest_atoms_of_the_replaced_atom_Å": {"As": [2.51], "Sb": [2.65, 2.65, 2.65]}, "by_charge": {"0": {"no_atom_moved_in_this_functional": true, "nearest_atoms_Å": {"As": [2.67], "Sb": [2.77, 2.77, 2.77]}, "guest_off_its_site_Å": 0.03, "largest_move_of_a_host_atom_Å": 0.14, "the_cell's_moment_μB": 0, "highest_filled_orbital": {"eV": -0.52, "percent_on_the_guest": 2}, "lowest_empty_orbital": {"eV": 1.97, "percent_on_the_guest": 3}}}}, "DD-RSH-CAM": {"moments_and_shares": "Hirshfeld's and Voronoi's, in our DFT code", "nearest_atoms_of_the_replaced_atom_Å": {"As": [2.51], "Sb": [2.65, 2.65, 2.65]}, "by_charge": {"0": {"no_atom_moved_in_this_functional": true, "nearest_atoms_Å": {"As": [2.67], "Sb": [2.77, 2.77, 2.77]}, "guest_off_its_site_Å": 0.03, "largest_move_of_a_host_atom_Å": 0.14, "the_cell's_moment_μB": 0, "highest_filled_orbital": {"eV": -0.52, "percent_on_the_guest": 2}, "lowest_empty_orbital": {"eV": 2.01, "percent_on_the_guest": 3}}}}}, "structure": {"host": {"relaxed_in": "r²SCAN+rVV10", "relaxed_by": "our DFT code", "cell": {"a": 6.035}, "sites": [["Al", "4e", 0.2401, 0.2401, 0.2401], ["Sb", "3c", 0, 0.5, 0.5], ["As", "1a", 0, 0, 0]], "starting_structure": "an ordered model of a disordered alloy, made by putting other elements into a structure from the Materials Project or the Crystallography Open Database and relaxing it with the learned potential PET-OMat"}, "defect_in_r²SCAN+rVV10": {"supercell_vectors_Å": [[-6.035, -6.035, 6.035], [-6.035, 6.035, 6.035], [-6.035, 0.0, -12.07]], "the_16_nearest_atoms_from_the_guest_by_charge_Å": {"0": [["As", -1.53, -1.55, -1.53], ["Sb", -1.54, 1.62, 1.64], ["Sb", 1.63, 1.62, -1.54], ["Sb", 1.63, -1.55, 1.63], ["Al", -2.93, -0.04, -2.93], ["Al", -0.02, -2.95, -2.93], ["Al", -2.93, -2.95, -0.03], ["Al", -2.93, 3.14, -0.02], ["Al", -2.93, -0.03, 3.14], ["Al", -0.01, 3.14, -2.93], ["Al", 3.15, -0.03, -2.92], ["Al", -0.01, -2.95, 3.15], ["Al", 3.15, -2.94, -0.02], ["Al", 3.16, 3.14, -0.01], ["Al", -0.01, 3.14, 3.16], ["Al", 3.15, -0.03, 3.16]]}}}, "notes": {"on all the methods": ["Charges from +2 to −2 were calculated, in a supercell of 48 atoms whose images lie 10.5 Å apart. There, at one mean-value k-point, away from Γ, VASP relaxed 22 defect structures with PBEsol, and then, with r²SCAN+rVV10, the best at each charge that the defect held. A relaxation stops, often at its first step in the second functional, once it is predicted to gain under 4 meV more in the first or 8 meV in the second (16 after its first step), and that gain is counted. One that runs out of steps may have up to 50 meV left. The size correction (after Kumagai and Oba) uses a static permittivity of 11.3. Of the structures in PBEsol, 4 began from random distortions, at a charge of 0. Where PBEsol left other forms near the best there, the lowest few were relaxed in r²SCAN+rVV10 too. That stage found no clearly lower state that is counted.", "An electron that might trap itself beside it wasn't sought.", "Only the nearest neighbours are listed, so longer bonds may be left out.", "Every value leaves out spin–orbit coupling, which in r²SCAN+rVV10 narrows the host's gap by 0.18 eV (16%).", "The host was relaxed with its symmetry kept. On a coarser k-mesh that both codes took, VASP's gap with the supercell's PAW files differs from our DFT code's in HSE06 by +0.018 eV (+1.3%), and in DD-RSH-CAM by +0.088 eV (+6.0%). The conduction-band bottom is set by our DFT code's gap, so depths below it from VASP's cells would change by as much against VASP's own.", "DD-RSH-CAM's share of exact exchange comes from the electronic permittivity in r²SCAN, and wasn't made self-consistent. Fitted to the screening in the random-phase approximation on r²SCAN's bands, its inverse range is 1.16 Å⁻¹.", "The search can still miss a lower structure. In 91 settled defects of a random sample, twelve further random starting structures at each charge that they held lowered the least energy at some Fermi level by over 0.1 eV in 11, in r²SCAN's first supercell. The median of those falls was 0.4 eV (17% of the gap), and the largest 1.9 eV. Counting unstable charges too, 27 of 424 states fell by over 0.1 eV. This record's values include no such further random structures.", "To scale any error here, 0.1 eV is 7% of this crystal's gap in HSE06. The tests and other runs of ours that the methods' notes cite mostly used earlier builds of the programs."], "on r²SCAN+rVV10": ["Aligned by the mean electrostatic potential, HSE06's valence-band top lies 0.26 eV below r²SCAN+rVV10's, and its conduction-band bottom 0.04 eV above r²SCAN+rVV10's, whose gap is 1.13 eV with the supercell's settings. Unless it is said below, a deep level stays put while those edges move, so its depth changes by that edge's shift.", "With r²SCAN+rVV10, VASP also relaxed the states that are stable or nearly so in a larger supercell, of 96 atoms whose images lie 14.8 Å apart, and corrected them likewise. That changed their energies by 0.00 eV at 0. In that cell they and the perfect crystal were last relaxed with four k-points in place of one, which by itself changed their energies by up to 0.01 eV. The results include those changes, while the structures are the first cell's. Any other charge takes the change of the nearest one that was repeated. Counting from the valence-band top, the first cell alone gave no level in the gap.", "The defect is neutral at every Fermi level, with no level in the gap.", "At a charge of 0, it has 1 As at 2.66 Å and 3 Sb at 2.77 Å, where Al had 1 As at 2.51 Å and 3 Sb at 2.65 Å.", "These energies put the crystal 26 meV per atom above its competing phases of other formulas, which is within the functional's error, so it is taken as level with them, which narrows the chemical potentials' range or fixes them.", "The chemical potentials rest on energies at 0 K in r²SCAN+rVV10, by our DFT code, of the elements, the host and any competing phases, each relaxed within its symmetry and searched for lower magnetic states in small cells. Those phases were picked from lists of known and predicted crystals by earlier calculations and learned potentials' estimates, so one may have been missed. Unmeasured cells that seem to be only the host with a little of the guest weren't counted.", "The formation energy depends only on the difference between the two chemical potentials, and other pairs may give the same."], "on HSE06": ["Our DFT code then relaxed the perfect cell and one of the defect's structures in HSE06, on the same lattice but without dispersion forces. The perfect cell's atoms moved by up to 0.01 Å, which gained 0.00 eV, and the defect's structures were given the same moves beforehand. The valence-band top and the gap of 1.42 eV are HSE06's by our DFT code for the crystal's own cell, whose atoms were relaxed likewise, but on a k-mesh and with its symmetry kept. That hardly changed the gap.", "At each structure's end our DFT code searched for a lower electronic state, with the net spin free. The atoms were held in that search, so it can miss a state that is lower only once they have moved. For the states that count it found none more than 0.03 eV lower.", "With r²SCAN+rVV10, VASP also relaxed the states that are stable or nearly so in a larger supercell, of 96 atoms whose images lie 14.8 Å apart, and corrected them likewise. That changed their energies by 0.00 eV at 0. In that cell they and the perfect crystal were last relaxed with four k-points in place of one, which by itself changed their energies by up to 0.01 eV. HSE06 wasn't run in that cell, and its energies at those charges are given the same changes. Any other charge takes the change of the nearest one that was repeated.", "The defect is neutral at every Fermi level, with no level found in the gap. No positive state was found to be stable in the gap. No negative state was found to be stable in the gap.", "Counting from the valence-band top, the study from r²SCAN+rVV10's energies, in the same gap, has no level in the gap.", "At a charge of 0, it has 1 As at 2.67 Å and 3 Sb at 2.77 Å, where Al had 1 As at 2.52 Å and 3 Sb at 2.65 Å.", "The defect's own relaxation in HSE06 gained 0.00 eV at 0."], "on DD-RSH-CAM": ["Our DFT code then relaxed the perfect cell and one of the defect's structures in DD-RSH-CAM, on the same lattice but without dispersion forces. The perfect cell's atoms hardly moved. The valence-band top and the gap of 1.47 eV are DD-RSH-CAM's by our DFT code for the crystal's own cell, whose atoms were relaxed likewise, but on a k-mesh and with its symmetry kept. That hardly changed the gap. DD-RSH-CAM's share of exact exchange falls from 100% at short range to 10% at long range, which is the inverse of the crystal's electronic permittivity, and is half way between at 0.4 Å.", "At each structure's end our DFT code searched for a lower electronic state, with the net spin free. The atoms were held in that search, so it can miss a state that is lower only once they have moved. For the states that count it found none more than 0.03 eV lower.", "With r²SCAN+rVV10, VASP also relaxed the states that are stable or nearly so in a larger supercell, of 96 atoms whose images lie 14.8 Å apart, and corrected them likewise. That changed their energies by 0.00 eV at 0. In that cell they and the perfect crystal were last relaxed with four k-points in place of one, which by itself changed their energies by up to 0.01 eV. DD-RSH-CAM wasn't run in that cell, and its energies at those charges are given the same changes. Any other charge takes the change of the nearest one that was repeated.", "The defect is neutral at every Fermi level, with no level found in the gap. No positive state was found to be stable in the gap. No negative state was found to be stable in the gap.", "Counting from the valence-band top, the study from r²SCAN+rVV10's energies, in HSE06's gap of 1.4 eV, has no level in the gap.", "At a charge of 0, it has 1 As at 2.67 Å and 3 Sb at 2.77 Å, where Al had 1 As at 2.51 Å and 3 Sb at 2.65 Å.", "The defect's own relaxation in DD-RSH-CAM gained 0.00 eV at 0."]}, "run_times": ["HSE06 single point, with a search for lower states, in our DFT code (48 atoms): 87 s on 8 vCPUs (AMD EPYC).", "HSE06 relaxation, with a search for lower states, in our DFT code (48 atoms): 15 s on one H200.", "HSE06 band edges of the host in our DFT code (8 atoms): 7 s on 16 vCPUs (AMD EPYC).", "HSE06 relaxation of the host's own cell in our DFT code (8 atoms): 12 s on 8 vCPUs (Intel Xeon).", "HSE06 band edges of the host in our DFT code (8 atoms): 7 s on 8 vCPUs (AMD EPYC).", "HSE06 relaxation, with a search for lower states, in our DFT code (48 atoms): 309 s on 8 vCPUs (Intel Xeon).", "DD-RSH-CAM single point, with a search for lower states, in our DFT code (48 atoms): 124 s on 8 vCPUs (AMD EPYC).", "DD-RSH-CAM relaxation, with a search for lower states, in our DFT code, 2 runs (48 atoms): 78 to 307 s each on 8 vCPUs (AMD EPYC).", "DD-RSH-CAM band edges of the host in our DFT code (8 atoms): 8 s on 16 vCPUs (AMD EPYC).", "DD-RSH-CAM relaxation of the host's own cell in our DFT code (8 atoms): 22 s on 8 vCPUs (Intel Xeon).", "DD-RSH-CAM band edges of the host in our DFT code (8 atoms): 44 s on 8 vCPUs (Intel Xeon).", "HSE06 single point of a reference in our DFT code, 2 runs (1 atoms): 11 to 15 s each on 8 vCPUs (AMD EPYC).", "r²SCAN+rVV10 single point, with a search for lower states, in our DFT code, 2 runs (48 atoms): 59 to 94 s each on 8 vCPUs (AMD EPYC, Intel Xeon).", "r²SCAN+rVV10 single point of a reference in our DFT code, 2 runs (1 atoms): 3 to 4 s each on 8 vCPUs (AMD EPYC)."]}